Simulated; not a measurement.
{"formula": "C16H14N2OS2", "space_group": "C2", "property": "Bader charges", "method": {"name": "r²SCAN+rVV10, with Bader's analysis of the density", "program": "our DFT code", "known_error": "In our tests on over 100 crystals, our DFT code's and VASP's mean charges of an element differed by 0.01 e in the median, and by about 0.3 e at most, in perchlorates, where our DFT code's match a calculation with all the electrons."}, "notes": ["Sites are numbered by element in the order of the structure's list, and are given only where an element's atoms differ by 0.05 e or more.", "A Bader charge is not an oxidation state: in a salt it's usually smaller, and in an alloy it also counts how the atoms share the space.", "Our own script averages the atoms' charges, and gives any maximum of the density on a bond between two like atoms of a non-metal or metalloid to those atoms.", "The remaining notes are on the crystal's structure and ground state.", "In a crystal of molecules, the gap in r²SCAN+rVV10 was typically 35 to 45% narrower than by G₀W₀ in our tests."], "structure": {"cell": {"a": 15.82, "b": 10.487, "c": 9.698, "beta": 107.09}, "sites": [["C", "4c", -0.0101, 0, 0.2863], ["C", "4c", 0.0331, 0.4237, 0.6988], ["C", "4c", 0.0515, 0.9189, 0.233], ["C", "4c", 0.0678, 0.7915, 0.2756], ["C", "4c", 0.1021, 0.3365, 0.7593], ["C", "4c", 0.0948, 0.9696, 0.1386], ["C", "4c", 0.1251, 0.7175, 0.226], ["C", "4c", 0.1275, 0.2591, 0.6583], ["C", "4c", 0.1385, 0.3342, 0.9075], ["C", "4c", 0.1537, 0.8975, 0.0906], ["C", "4c", 0.1695, 0.7699, 0.1342], ["C", "4c", 0.1891, 0.6014, 0.6261], ["C", "4c", 0.2099, 0.2602, -0.0107], ["C", "4c", 0.2321, 0.6906, 0.0858], ["C", "4c", 0.2273, 0.3969, 0.3776], ["C", "4c", 0.2311, 0.2554, 0.1383], ["H", "4c", 0.0616, 0.0413, 0.8039], ["H", "4c", 0.0259, 0.0791, 0.3511], ["H", "4c", 0.0343, 0.7496, 0.3474], ["H", "4c", 0.0427, 0.9458, 0.6479], ["H", "4c", 0.0819, 0.0677, 0.1032], ["H", "4c", 0.1087, 0.3984, 0.9678], ["H", "4c", 0.1365, 0.6187, 0.2582], ["H", "4c", 0.1249, 0.5793, 0.5507], ["H", "4c", 0.1869, 0.9403, 0.0187], ["H", "4c", 0.2295, 0.6517, 0.5702], ["H", "4c", 0.1801, 0.4465, 0.4203], ["H", "4c", 0.2333, 0.9651, 0.6615], ["H", "4c", 0.2229, 0.5144, 0.6741], ["H", "4c", 0.232, 0.8352, 0.5391], ["O", "4c", 0.2401, 0.5756, 0.106], ["N", "4c", 0.0228, 0.4962, 0.3507], ["N", "4c", 0.1464, 0.1981, 0.5721], ["S", "4c", 0.166, 0.6962, 0.7661], ["S", "4c", 0.1573, 0.3095, 0.2265]], "relaxed_in": "r²SCAN+rVV10", "starting_structure": "a measured one from the Crystallography Open Database"}, "values": {"mean_charges_e": {"C": 0.14, "H": 0.07, "O": -1.18, "N": -1.26, "S": 0.19}, "charges_of_unlike_sites_e": {"C1": -0.02, "C2": 0.94, "C3": -0.01, "C4": -0.03, "C5": 0.2, "C6": -0.03, "C7": -0.03, "C8": 0.93, "C9": 0.02, "C10": -0.06, "C11": -0.04, "C12": -0.17, "C13": 0.02, "C14": 1.03, "C15": -0.15, "C16": -0.34, "H1": 0.03, "H2": 0.06, "H3": 0.06, "H4": 0.03, "H5": 0.04, "H6": 0.12, "H7": 0.09, "H8": 0.11, "H9": 0.1, "H10": 0.09, "H11": 0.09, "H12": 0.11, "H13": 0.07, "H14": 0.07}, "mean_basin_volumes_Å3": {"C": 10.4, "H": 6.3, "O": 17.7, "N": 21.8, "S": 25.5}}, "ground_state": {"method": "r²SCAN+rVV10", "program": "our DFT code", "energy_above_hull_meV_per_atom": 270, "magnetic_order": "none"}, "notes_on_the_results": {"notes": ["The basins leave out 5% of the cell, where the density is under 0.001 electrons per bohr³.", "The remaining notes are on the crystal's structure and ground state.", "Its volume ends 7% smaller than in the measured structure from which it began. The calculation leaves out thermal and zero-point expansion."]}, "run_times": {"this_property": ["Our DFT code, r²SCAN+rVV10 single point with Bader charges (70 atoms, 60 k-points): 54 s on 16 vCPUs (AMD EPYC)."]}}